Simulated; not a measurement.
{"formula": "RhP3", "space_group": "Im-3", "property": "electric field gradients and quadrupole couplings", "method": {"name": "r²SCAN", "program": "dft", "known_error": "In our tests on 74 crystals, 83 quadrupole couplings of various elements lay typically 10% from the measured ones, and within 25% four times in five, though small ones can be far off."}, "notes": ["The gradients are for atoms at rest. Vzz is the tensor's principal value of largest size."], "caution": "Some of these results are doubtful; see the notes after them.", "values": {"sites": {"Rh": {"Vzz_1e21_V_per_m2": -3.45, "asymmetry": 0.0}, "P": {"Vzz_1e21_V_per_m2": -6.18, "asymmetry": 0.7, "Vzz_axis": "along ⟨100⟩"}}}, "structure": {"cell": {"a": 8.026}, "sites": [["Rh", "8c", 0.25, 0.25, 0.25], ["P", "24g", 0, 0.1396, 0.355]], "relaxed_in": "r²SCAN", "starting_structure": "a calculated one from the Materials Project"}, "ground_state": {"method": "r²SCAN", "program": "dft", "energy_above_hull_meV_per_atom": 0, "magnetic_order": "none"}, "notes_on_the_results": {"notes": ["By Löwdin's projections, P's p orbital along the axis of Vzz holds 1.30 electrons, and the two across it 1.05 each on average. These counts move charge from anions to cations, so they compare only between sites with like neighbours, and to about 0.03 electron. They can explain a change of tens of percent in a gradient, but no smaller one.", "At Rh, a coarser mesh of k-points may change the gradient by up to a quarter, or by 0.04 × 10²¹ V/m² where it is small.", "The remaining notes are on the crystal's structure and ground state.", "The ground state's bands, in r²SCAN, touch or overlap only slightly, and that functional can close a real gap."]}, "run_times": {"this_property": ["r²SCAN single point with electric field gradients (16 atoms, 9×9×9 k-mesh): 4 s on 16 vCPUs (AMD EPYC).", "r²SCAN single point with electric field gradients (16 atoms, 7×7×7 k-mesh): 5 s on 4 vCPUs (AMD EPYC).", "r²SCAN single point (16 atoms, 7×7×7 k-mesh): 8 s on 4 vCPUs (AMD EPYC).", "Together these used 1.9 vCPU-minutes."]}}